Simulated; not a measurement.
{"formula": "MoFeB", "space_group": "Pmma", "property": "altermagnetism and spin splitting", "method": {"name": "r²SCAN", "program": "dft", "known_error": "Its classing of a given order agreed with a second analysis for all 137 antiferromagnets in our tests, so it is as sure as the calculated order and structure."}, "notes": ["In the calculated order, spins are opposed in all of the Fe1–Fe2 pairs at 2.55 Å and in none of the Fe2–Fe2 pairs at 2.62 Å. An element's sites are numbered as they come in the structure. The real crystal's pattern can be another.", "The remaining notes are on the crystal's structure and ground state.", "r²SCAN puts the magnetic metals Cr, Fe and Co too low in energy beside many of their compounds, so one that has been made can seem unstable, most of all where that element is among its competing phases.", "A non-collinear magnetic order, of which none was calculated, may be lower.", "r²SCAN can give a metal moments that are too large, or that the real one lacks, and can choose the wrong order."], "caution": "The crystal's structure or ground state is in some doubt; see the notes after the results.", "structure": {"cell": {"a": 10.277, "b": 3.099, "c": 5.946}, "sites": [["Mo", "2e", 0.25, 0, 0.1447], ["Mo", "4i", 0.0454, 0, 0.7673], ["Fe", "2f", 0.25, 0.5, 0.8003], ["Fe", "4j", 0.1224, 0.5, 0.4323], ["B", "2e", 0.25, 0, 0.5517], ["B", "4j", 0.0866, 0.5, 0.0523]], "relaxed_in": "r²SCAN", "starting_structure": "a calculated one from the Alexandria database"}, "values": {"is_altermagnet": false, "largest_spin_moment_within_a_sphere_μB": 2.11, "best_other_order_less_best_altermagnet_meV_per_magnetic_atom": -49}, "ground_state": {"method": "r²SCAN", "program": "dft", "energy_above_hull_meV_per_atom": 61, "magnetic_order": "antiferromagnetic"}, "notes_on_the_results": {"notes": ["It isn't an altermagnet, since an inversion takes one spin's atoms to the other's, which makes the two spins' bands the same at every k-point. Of the orders that were searched, the best altermagnet lies 49 meV per Fe higher. That compares the best order of each sort on the structure and k-points of the search's rougher runs, and so leaves out what each gains by relaxing.", "The remaining notes are on the crystal's structure and ground state.", "Another structure of this formula, one built by analogy with a form of WFeB, in space group Pnma, lies 17 meV per atom below the crystal."]}}